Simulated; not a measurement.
{"formula": "Ba2NiC2", "space_group": "P-3m1", "property": "magnetic moments under pressure", "method": {"name": "r²SCAN, from cells of slightly less and more volume with the shape and atoms relaxed, at 0 K", "program": "dft", "known_error": "In our tests of r²SCAN on three strongly magnetic metals, the net moment's fall with pressure was within 12% of the measured one in two of them, but three times too small in YFe₂, and in 29 crystals whose d ln m/d ln V was 1 or more, another meta-GGA found no magnetic order in half, and typically differed by a factor of two in the rest."}, "notes": ["The remaining notes are on the crystal's structure and ground state.", "r²SCAN can give a metal moments that are too large, or that the real one lacks, and can choose the wrong order."], "structure": {"cell": {"a": 5.168, "c": 4.931}, "sites": [["Ba", "2d", "1/3", "2/3", 0.2859], ["Ni", "1a", 0, 0, 0], ["C", "2c", 0, 0, 0.3675]], "relaxed_in": "r²SCAN", "starting_structure": "a guess, made by putting other elements into another crystal's structure, and relaxing or resizing it with learned potentials"}, "values": {"log_moment_slope_with_log_volume": 0.75, "hydrostatic_bulk_modulus_GPa": 49.0}, "ground_state": {"method": "r²SCAN", "program": "dft", "energy_above_hull_meV_per_atom": 0, "magnetic_order": "ferromagnetic", "kind_of_order_is_decided_in_this_method": false}, "notes_on_the_results": {"notes": ["With 2% less and more volume (steps of 0.02 in ln V), and the shape and atoms relaxed, in the same magnetic order, the pressure changes by +1.03 and −0.93 GPa, which is a bulk modulus of 49.0 GPa. Each 1% of volume changes a by 0.44% and c by 0.11%.", "The integral of the spin density's size, which is 0.24 μB per atom, changes by −1.51% when squeezed and by +1.51% when stretched, so d ln m/d ln V is 0.75. The net moment changes by −0.018 and +0.018 μB per formula unit."]}, "run_times": {"this_property": ["r²SCAN relaxation in a fixed cell, 5 runs (5 atoms, 900 k-points, spin-polarised): from 10 s to 15 s (both of those: 3 steps) on 16 vCPUs (AMD EPYC), summing to 63 s."]}}